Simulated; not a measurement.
{"formula": "BaLa2ZnS5", "space_group": "I4/mcm", "property": "point defect", "of": {"defect": "Ba on La's site"}, "method": {"name": "r²SCAN supercell at one k-point, searched from several starting structures in PBEsol, corrected for its size, and set against HSE06's band edges", "program": "VASP 6.6.1, with our DFT code for the band edges and the permittivity, and pydefect 0.10.1 for the correction", "known_error": "This sort of defect wasn't checked systematically, but donors' levels deeper than 0.1 eV were 0.4 eV from measured ones on average, and anion vacancies' 0.6 eV, and localised holes were up to 0.8 eV too deep; formation energies were 0.5 eV off for Schottky and Frenkel pairs, nearly all in halides, and a like calculation of neutral oxygen vacancies was 0.8 eV off."}, "notes": ["Charges from +1 to −1 were calculated, in a supercell of 72 atoms whose images lie 11.3 Å apart. There, at one mean-value k-point, away from Γ, VASP relaxed nine defect structures with PBEsol, and then, with r²SCAN, the best at each charge that the defect held. A relaxation stops, often at its first step in the second functional, once it is predicted to gain under 4 meV more in the first or 8 meV in the second, and that gain is counted. One that runs out of steps may have up to 50 meV left. The size correction (after Kumagai and Oba) uses a static permittivity of 20 to 22 by axis.", "Only the nearest neighbours are listed, so longer bonds may be left out.", "The remaining notes are on the crystal's structure and ground state.", "The gap in r²SCAN is typically 20 to 30% too narrow, by our tests."], "caution": "Some of these results are doubtful; see the notes after them.", "values": {"host_band_gap_eV": 2.33, "stable_charges": [0, -1], "further_charges_may_be_stable": true, "transition_levels": [{"charges": "0/-1", "above_valence_band_eV": 0.27, "below_conduction_band_eV": 2.06}], "formation_energy_with_fermi_level_at_valence_band_top_eV": {"0": 1.13, "-1": 1.4}, "formation_energy_with_fermi_level_in_mid_gap_eV": 0.23, "growth_for_these_energies": {"favours_the_defect": "most", "chemical_potentials_from_elements_at_0_K_eV": {"Ba": -4.68, "La": -6.11}, "in_equilibrium_with": ["solid LaS₂ from the Materials Project", "solid Ba₂ZnS₃ from the Materials Project"]}, "opposite_growth": {"chemical_potentials_from_elements_at_0_K_eV": {"Ba": -3.12, "La": -3.36}, "in_equilibrium_with": ["solid ZnS from the Materials Project", "solid La₂S₃ from the Materials Project", "solid LaZn₁₃ from the Materials Project"], "adds_to_formation_energy_eV": 1.19}, "unpaired_electrons": {"0": 1, "-1": 0}}, "structure": {"cell": {"a": 8.009, "c": 13.671}, "sites": [["Ba", "4a", 0, 0, 0.25], ["La", "8h", 0.1632, 0.6632, 0], ["Zn", "4b", 0, 0.5, 0.25], ["S", "4c", 0, 0, 0], ["S", "16l", 0.1495, 0.6495, 0.3633]], "relaxed_in": "r²SCAN", "starting_structure": "a measured one from the Crystallography Open Database"}, "ground_state": {"method": "r²SCAN", "program": "our DFT code", "energy_above_hull_meV_per_atom": 0, "magnetic_order": "none"}, "notes_on_the_results": {"notes": ["Aligned by the mean electrostatic potential, HSE06's valence-band top lies 0.36 eV below r²SCAN's, and its conduction-band bottom 0.13 eV above r²SCAN's, whose gap is 1.84 eV with the supercell's settings. Unless it is said below, a deep level stays put while those edges move, so its depth changes by that edge's shift.", "At the level (0/−1) the hole is localised on a single S (one with 2 Ba and 4 La neighbours). Its energy is taken from the orbital that it empties, in the distorted cell with that orbital filled, since r²SCAN would spread it out, and moves with the valence-band top from r²SCAN to HSE06. In our tests holes that spread this far over their neighbours came out 0.2 to 0.3 eV too deep in a cell of the usual size. So this acceptor may really be shallow. It isn't known whether the defect can turn positive, since no starting structure put a second hole into the first one's distortion.", "At a charge of −1, it has 8 S at 2.97 to 3.25 Å and 1 La at 3.61 Å, where La had 8 S at 2.83 to 3.13 Å and 1 La at 3.70 Å. At a charge of 0 the defect has the localised hole. 52% of its orbital is on one S. The S's 4 bonds to La, of 2.97 to 3.02 Å, lengthen by between 0.04 and 0.08 Å, and its 2 bonds to Ba, of 3.41 Å, lengthen by 0.14 Å.", "The following capture's numbers are only for information, and aren't settled, since the carrier is loosely trapped, and in GaN such a one's emission came out 0.8 eV too low. At a charge of 0 the defect can capture an electron from the conduction-band bottom, which frees 2.06 eV. The atoms then move, by 3.2 amu^½ Å in mass-weighted distance, and give 0.44 eV to phonons, so the emission peaks at 1.62 eV. Of that relaxation, 0.18 eV is the correction for the cell's size, mostly for the ions' polarisation beyond it. The motion and its forces are only those within the cell. By the forces that set off that motion, the phonons' mean energy is 22 meV, and so the Huang–Rhys factor is 20. That makes the band 0.23 eV wide at half its height in the cold, and 0.37 eV at 300 K. The two states' parabolas cross 1.5 eV up, which is the classical barrier to capture without light. Any error in HSE06's gap passes into these energies.", "Much of the conduction-band bottom lies on La, whose 4f levels r²SCAN misplaces, so the defect's levels are less sure than usual.", "With the Fermi level at the valence-band top, the formation energy is 2.57 eV at a charge of +1. By these runs that charge is never stable, and in a larger cell the defect may not keep it.", "With the Fermi level less than 0.93 eV below the conduction-band bottom its energy is below zero, so it would form until it had pushed the Fermi level back."]}, "run_times": {"this_property": ["Our DFT code, r²SCAN single point (18 atoms, 3×3×3 k-mesh): 11 s on 4 vCPUs (AMD EPYC).", "Our DFT code, HSE06 single point with band energies (18 atoms, 3×3×3 k-mesh, bands at 1 k-point): 1.8 min on 16 vCPUs (AMD EPYC).", "Our DFT code, r²SCAN single point with band energies (18 atoms, 75 k-points, bands at 4 k-points): 19 s on 4 vCPUs (AMD EPYC).", "Our DFT code, r²SCAN DFPT Γ-point phonons, permittivity and Born charges with their ground state (18 atoms, 32 k-points, further k-points of its own for the field's response): 43 s on 16 vCPUs (AMD EPYC).", "pydefect, finite-size charge corrections, 16 runs: 2 to 8 s each on 4 vCPUs (AMD EPYC), summing to 68 s.", "Its runs, timed or not, include those on the perfect crystal, and any on an element, but not those behind its hull of competing phases."]}}